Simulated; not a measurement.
{"title": "The residual resistivity of Al (fcc) with S on sites of Al, 2.9 for each 100 of all its sites", "composition, at.%": {"Al": 97.1, "S": 2.9}, "the perfect crystal": "Al (fcc), Fm-3m (225)", "series": ["The residual resistivity of Al (fcc) with S on sites of Al", "The residual resistivity of Al (fcc) with defects, about 3 for each 100 of all the crystal's sites", "The residual resistivity of metals with S on sites of the host, about 3 for each 100 of all the crystal's sites"], "method": "The Kubo–Greenwood formula, summed by our own script on the levels and velocities of plane-wave PAW DFT in VASP 6.6.1, in r²SCAN, PBEsol and LDA, all on structures that PBEsol relaxed at 400 eV on 2×2×2 k-points. Each method has one self-consistent run on each cell, on 8 other inequivalent k-points, at 400 eV, with a Gaussian smearing of 0.1 eV and the PBE PAW datasets Al and S. The runs have no spin, and no moments were tried. A periodic cell conducts perfectly by itself, so each one's conductivity, as a mean over directions, was summed with an added scattering rate η of 0.1 to 0.5 eV (a Lorentzian's half width), and fitted to 1/(ρ + aη) + cη. The result is the cells' mean ρ, and the extrapolation is our own. The atoms are at rest, so it leaves out phonons, as well as grain boundaries, surfaces, spin–orbit coupling and localisation beyond the cell.", "structures found by": "Three supercells of different shapes each had 208 Al sites. In each, 6 random Al atoms were replaced by S. Each cell was shaken and relaxed on the learned potential PET-MAD, and PBEsol then relaxed its atoms and its cell. The disorder is frozen in, and wasn't annealed. We didn't calculate whether the crystal would hold so much, or would hold it in this form, so a real film may instead have other defects, clusters or a second phase.", "our tests": "We compared about 680 of our results with about 3 defects for each 100 sites, in PBEsol, with the dilute limit by another method and program, which they needn't match exactly. In hosts with ample carriers, about 530 defects with no spin gave a median of 0.99 times that limit, with four fifths between 0.78 and 1.22 times, and all between 0.3 and 2.5. Another 70 weak scatterers, whose limit is under 5 µΩ·cm, gave 0.8 to 2.3 times, and 34 that were run with spin 0.2 to 1.9. In semimetals and other hosts with few carriers, 46 gave 0.1 to 3.3 times. That leaves out the cases that we call unresolved and ten whose guests lay in another place, and no larger amount was compared. The functionals share these errors, so their spread is no bound on them.", "lab check": "This method narrowly passed its lab check on crystals. r²SCAN (or PBEsol, for three with moments) was off by a factor of 1.32 on average, where our limit for passing is 1.35, against the measured residual resistivities of 21 crystals with 2 to 26% of vacancies or solutes. It gave 0.6 to 1.3 times the measured value, but 3.5 times for one nitride whose perfect crystal is unstable. It put in the right order all ten pairs that differ only in amount, and whose measured values differ by over 20%. None had interstitials or exchanged atoms, and none was of NiAl, TiN, Ru, Mo, Rh or Ir.", "doubts": ["Some of these results are doubtful; see the notes after them."], "results": {"r²SCAN": {"the residual resistivity, in µΩ·cm": 12.3, "the same from each cell alone, µΩ·cm": [11.8, 11.6, 13.4], "the same from η of 0.2 to 0.6 eV, µΩ·cm": 12.8, "the same for the perfect crystal, which should give zero, µΩ·cm": 0.0, "states at the Fermi level, per eV and atom": 0.37, "the perfect crystal's states there": 0.41}, "PBEsol": {"the residual resistivity, in µΩ·cm": 11.0, "the same from each cell alone, µΩ·cm": [10.7, 10.5, 11.9], "the same from η of 0.2 to 0.6 eV, µΩ·cm": 11.5, "the same for the perfect crystal, which should give zero, µΩ·cm": 0.1, "states at the Fermi level, per eV and atom": 0.39, "the perfect crystal's states there": 0.43}, "LDA": {"the residual resistivity, in µΩ·cm": 10.7, "the same from each cell alone, µΩ·cm": [10.5, 10.1, 11.6], "the same from η of 0.2 to 0.6 eV, µΩ·cm": 11.2, "the same for the perfect crystal, which should give zero, µΩ·cm": 0.1, "states at the Fermi level, per eV and atom": 0.39, "the perfect crystal's states there": 0.42}}, "the methods' range, as % of their mean": 14, "the resistivity over the number of defects for each 100 of all the sites, µΩ·cm": {"r²SCAN": 4.3, "PBEsol": 3.8, "LDA": 3.7}, "each element's rough share of the states at the Fermi level within the atoms' spheres, in r²SCAN, %": {"Al": 95, "S": 5}, "the relaxed cells, in PBEsol": {"density, g/cm³": 2.76, "the perfect crystal's density, g/cm³": 2.76, "swelling over the perfect crystal with as many sites, % by volume (unsure by 0.5 points or more)": 0.9, "the largest principal strain of any cell against the perfect crystal, at equal volumes, % (unsure by up to 2 points)": 1.0, "rms move of the atoms from their sites, Å": 0.16, "shortest and typical distance from an atom of the first element to the nearest of the second, Å": {"S–S": [2.95, 4.5], "S–Al": [2.31, 2.35], "Al–Al": [2.67, 2.81]}}, "the first cell": {"vectors, Å": [[4.022, -10.067, 10.057], [4.064, -8.086, -12.117], [14.077, 6.02, -0.02]], "atoms, Å": [["Al", 18.18, -4.03, -10.17], ["Al", 18.19, -6.03, -8.07], ["Al", 18.1, -8.09, -6.14], ["Al", 16.12, -12.17, -4.08], ["Al", 18.12, -10.13, -4.11], ["Al", 20.12, -8.11, -4.11], ["Al", 16.05, -14.14, -2.03], ["Al", 18.1, -12.16, -2.1], ["Al", 20.12, -10.11, -2.09], ["Al", 12.16, -6.06, -10.07], ["Al", 14.1, -4.03, -10.09], ["Al", 16.1, -2.06, -10.13], ["Al", 10.15, -10.17, -8.04], ["Al", 12.06, -8.14, -8.1], ["Al", 14.1, -6.08, -8.09], ["Al", 16.09, -4.05, -8.11], ["Al", 10.09, -12.13, -6.09], ["Al", 12.12, -10.14, -6.05], ["Al", 14.09, -8.11, -6.09], ["Al", 16.12, -6.08, -6.11], ["Al", 18.13, -4.07, -6.12], ["Al", 10.06, -14.12, -4.09], ["Al", 12.1, -12.14, -4.07], ["Al", 14.1, -10.12, -4.07], ["Al", 16.11, -8.11, -4.1], ["Al", 18.12, -6.09, -4.1], ["Al", 10.04, -16.09, -2.06], ["Al", 12.06, -14.14, -2.06], ["Al", 14.08, -12.12, -2.06], ["Al", 16.11, -10.13, -2.08], ["Al", 18.11, -8.1, -2.09], ["Al", 16.11, -12.11, -0.06], ["Al", 18.12, -10.1, -0.07], ["Al", 20.12, -8.09, -0.06], ["Al", 6.0, -8.03, -10.1], ["Al", 8.07, -6.02, -10.07], ["Al", 10.07, -4.03, -10.08], ["Al", 6.07, -10.1, -8.12], ["Al", 7.99, -7.99, -8.06], ["Al", 10.07, -6.08, -8.1], ["Al", 12.08, -4.06, -8.09], ["Al", 14.08, -2.02, -8.1], ["Al", 16.1, -0.02, -8.08], ["Al", 6.07, -12.11, -6.06], ["Al", 8.06, -10.09, -6.1], ["Al", 10.06, -8.11, -6.11], ["Al", 12.08, -6.11, -6.11], ["Al", 14.09, -4.08, -6.1], ["Al", 16.11, -2.07, -6.13], ["Al", 8.07, -12.11, -4.08], ["Al", 10.07, -10.11, -4.07], ["Al", 12.08, -8.1, -4.08], ["Al", 14.1, -6.09, -4.09], ["Al", 16.11, -4.08, -4.09], ["Al", 8.04, -14.1, -2.06], ["Al", 10.07, -12.12, -2.05], ["Al", 12.08, -10.12, -2.06], ["Al", 14.1, -8.1, -2.08], ["Al", 16.1, -6.09, -2.09], ["Al", 18.13, -4.07, -2.08], ["Al", 8.06, -16.13, -0.05], ["Al", 10.05, -14.11, -0.02], ["Al", 12.07, -12.11, -0.04], ["Al", 14.09, -10.1, -0.06], ["Al", 16.1, -8.09, -0.07], ["Al", 18.13, -6.09, -0.06], ["Al", 14.08, -12.1, 1.95], ["Al", 16.11, -10.08, 1.95], ["Al", 18.1, -8.07, 1.94], ["Al", 4.02, -8.06, -8.08], ["Al", 5.98, -6.04, -8.05], ["Al", 8.04, -4.06, -8.09], ["Al", 6.04, -8.07, -6.09], ["Al", 8.05, -6.05, -6.06], ["Al", 10.07, -4.07, -6.11], ["Al", 12.07, -2.04, -6.11], ["Al", 14.08, -0.01, -6.11], ["Al", 6.05, -10.09, -4.08], ["Al", 8.05, -8.09, -4.08], ["Al", 10.07, -6.09, -4.08], ["Al", 12.07, -4.11, -4.1], ["Al", 14.04, -2.12, -4.14], ["Al", 6.05, -12.11, -2.06], ["Al", 8.06, -10.1, -2.06], ["Al", 10.08, -8.09, -2.06], ["Al", 12.09, -6.08, -2.07], ["Al", 14.11, -4.06, -2.09], ["Al", 16.16, -2.13, -1.99], ["Al", 8.06, -12.1, -0.03], ["Al", 10.07, -10.1, -0.04], ["Al", 12.09, -8.09, -0.06], ["Al", 14.09, -6.07, -0.06], ["Al", 16.11, -4.11, -0.04], ["Al", 8.03, -14.09, 2.0], ["Al", 10.06, -12.1, 2.0], ["Al", 12.07, -10.09, 1.97], ["Al", 14.09, -8.07, 1.95], ["Al", 16.09, -6.07, 1.95], ["Al", 18.12, -4.07, 1.96], ["Al", 14.1, -10.09, 3.94], ["Al", 16.08, -8.06, 3.96], ["Al", 18.11, -6.05, 3.98], ["Al", 4.0, -6.04, -6.02], ["Al", 6.04, -4.06, -6.06], ["Al", 8.08, -2.04, -6.08], ["Al", 4.05, -8.09, -4.07], ["Al", 6.02, -6.08, -4.05], ["Al", 8.08, -4.06, -4.06], ["Al", 10.11, -2.05, -4.09], ["Al", 12.12, -0.02, -4.1], ["Al", 14.08, 2.03, -4.06], ["Al", 6.05, -8.09, -2.05], ["Al", 8.08, -6.08, -2.06], ["Al", 10.09, -4.05, -2.07], ["Al", 12.13, -2.04, -2.1], ["Al", 14.08, 0.04, -2.01], ["Al", 6.05, -10.09, -0.03], ["Al", 8.06, -8.08, -0.04], ["Al", 10.08, -6.08, -0.04], ["Al", 12.1, -4.05, -0.07], ["Al", 14.12, -2.06, -0.09], ["Al", 16.12, -0.01, -0.06], ["Al", 6.05, -12.1, 2.01], ["Al", 8.05, -10.09, 2.0], ["Al", 10.07, -8.09, 1.97], ["Al", 12.08, -6.07, 1.95], ["Al", 14.08, -4.05, 1.96], ["Al", 16.12, -2.07, 1.95], ["Al", 8.05, -12.08, 4.04], ["Al", 10.06, -10.1, 4.03], ["Al", 12.07, -8.08, 3.97], ["Al", 14.09, -6.06, 3.96], ["Al", 16.08, -4.05, 3.97], ["Al", 14.09, -8.09, 5.96], ["Al", 16.1, -6.06, 5.98], ["Al", 18.06, -4.02, 5.97], ["Al", 16.08, 1.96, -6.06], ["Al", 4.01, -4.07, -4.04], ["Al", 6.11, -2.1, -4.1], ["Al", 8.08, -0.02, -4.08], ["Al", 4.07, -6.0, -2.0], ["Al", 6.11, -4.09, -2.04], ["Al", 8.11, -1.99, -2.05], ["Al", 10.13, -0.03, -2.11], ["Al", 12.1, 2.01, -2.03], ["Al", 14.1, 4.04, -2.03], ["Al", 4.06, -8.07, -0.03], ["Al", 6.06, -6.09, -0.03], ["Al", 8.09, -4.08, -0.04], ["Al", 10.06, -2.06, -0.06], ["Al", 12.07, -0.12, -0.08], ["Al", 14.04, 1.98, -0.02], ["Al", 6.04, -8.08, 1.98], ["Al", 8.06, -6.08, 1.99], ["Al", 10.07, -4.06, 1.98], ["Al", 12.07, -2.05, 1.96], ["Al", 14.16, -0.1, 1.91], ["Al", 6.03, -10.07, 4.01], ["Al", 8.05, -8.05, 3.99], ["Al", 10.06, -6.06, 3.98], ["Al", 12.07, -4.06, 4.0], ["Al", 14.05, -2.02, 3.96], ["Al", 16.05, -0.02, 3.96], ["Al", 6.03, -12.09, 6.03], ["Al", 8.0, -10.01, 6.02], ["Al", 10.08, -8.04, 5.97], ["Al", 12.08, -6.08, 6.0], ["Al", 14.08, -4.04, 5.99], ["Al", 16.06, -2.0, 5.97], ["Al", 14.11, -6.05, 7.97], ["Al", 16.07, -4.03, 7.99], ["Al", 2.07, -3.98, -2.02], ["Al", 6.31, 0.33, -2.02], ["Al", 4.06, -3.99, 0.0], ["Al", 6.07, -2.1, -0.03], ["Al", 8.0, -0.09, 0.04], ["Al", 10.43, 1.97, 0.35], ["Al", 12.06, 4.06, -0.04], ["Al", 4.02, -6.02, 1.96], ["Al", 6.07, -4.1, 1.98], ["Al", 8.04, -2.08, 2.01], ["Al", 9.99, -0.12, 2.01], ["Al", 4.01, -8.04, 3.98], ["Al", 6.02, -6.06, 4.0], ["Al", 8.05, -4.08, 4.01], ["Al", 10.04, -2.08, 4.02], ["Al", 11.99, -0.1, 4.06], ["Al", 5.99, -8.03, 6.01], ["Al", 8.04, -6.05, 6.02], ["Al", 10.05, -4.07, 6.03], ["Al", 12.05, -2.07, 6.04], ["Al", 5.97, -10.04, 7.99], ["Al", 8.06, -7.99, 8.0], ["Al", 10.07, -6.05, 8.03], ["Al", 1.99, -2.13, 0.0], ["Al", 5.94, 2.04, 0.06], ["Al", 2.04, -4.01, 2.01], ["Al", 6.1, 0.1, 1.97], ["Al", 3.99, -4.05, 4.01], ["Al", 3.99, -6.03, 6.01], ["Al", 4.01, -8.05, 8.04], ["Al", 22.1, -12.1, -2.1], ["S", 15.75, -0.47, -3.68], ["S", 8.76, 2.06, -1.3], ["S", 4.8, -1.41, -2.28], ["S", 12.47, 1.57, 2.38], ["S", 3.3, -0.17, -0.06], ["S", 4.5, -1.54, 2.4]]}, "notes_on_the_results": {"doubts": ["In the relaxation up to 7 of a cell's atoms on sites moved by over 0.6 Å, so many of its defects may have changed their form, and the name says only how they began."]}, "run_times": ["relaxations with the learned potential PET-MAD, and not DFT, 4 runs (208 atoms): 49 to 182 s each on 4 vCPUs (AMD EPYC).", "PBEsol relaxation, in VASP, 4 runs (208 atoms): 243 to 1,203 s each on 32 vCPUs (AMD EPYC, Intel Xeon).", "r²SCAN single point with optical matrix elements, in VASP, 6 runs (208 atoms): 614 to 1,549 s each on 32 vCPUs (AMD EPYC, Intel Xeon).", "PBEsol single point with optical matrix elements, in VASP, 6 runs (208 atoms): 307 to 1,141 s each on 32 vCPUs (AMD EPYC, Intel Xeon).", "LDA single point with optical matrix elements, in VASP, 6 runs (208 atoms): 200 to 870 s each on 32 vCPUs (AMD EPYC, Intel Xeon)."]}